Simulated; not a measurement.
{"material": "amorphous Si₈₉Sr₁₁ oxide", "nominal_atomic_percent": {"O": 65.4, "Si": 30.8, "Sr": 3.81}, "how_its_cells_were_made": "The learned potential PET-MAD-S 1.6 cooled 6 melts of about 101 atoms (starting temperature 3900 to 4500 K) at 86 to 99 K/ps, with its pressure corrected to DFT's, to 45% of their starting temperature, and then to 300 K in a few ps. VASP, in r²SCAN+rVV10 without spin, then relaxed each glass's atoms and volume at 0 K. Springs kept the hot anions from pairing. So fast a quench leaves more disorder than a real glass has, and the composition may really crystallise or unmix.", "cell": "Number 2 of 6. One cell's values scatter about the glass's.", "atoms_in_the_cell": {"O": 66, "Si": 31, "Sr": 4}, "structure": {"method": "A learned potential's quench, last relaxed in r²SCAN+rVV10 by our DFT code.", "cubic_cell_side_angstrom": 11.494, "positions_angstrom": {"O": [[0.77, 10.1, 10.75], [7.89, 9.67, 4.97], [10.64, 2.69, 7.38], [2.03, 11.12, 1.35], [3.42, 0.27, 9.63], [5.46, 9.79, 6.16], [5.53, 10.18, 9.67], [2.68, 6.78, 3.38], [11.3, 5.72, 8.37], [10.02, 9.03, 3.56], [10.29, 3.22, 0.64], [4.37, 7.1, 10.21], [6.69, 1.88, 8.43], [4.32, 2.16, 3.06], [10.91, 6.45, 10.87], [1.36, 6.66, 6.43], [3.46, 2.56, 0.52], [7.63, 8.79, 7.4], [0.56, 10.54, 5.61], [6.27, 6.0, 0.24], [3.06, 10.93, 6.61], [1.9, 7.24, 11.17], [1.17, 3.37, 11.26], [3.29, 8.89, 4.92], [0.85, 10.62, 8.19], [4.51, 11.36, 1.7], [2.36, 5.95, 8.83], [10.18, 3.83, 3.71], [6.24, 8.55, 0.08], [7.99, 4.16, 0.74], [7.42, 11.37, 6.91], [2.83, 9.23, 9.14], [6.35, 3.79, 10.23], [10.12, 6.45, 4.22], [0.11, 1.02, 0.24], [3.32, 4.49, 2.43], [1.05, 8.81, 3.46], [8.25, 2.35, 6.3], [7.94, 5.0, 3.88], [3.24, 4.99, 11.15], [8.39, 2.21, 10.5], [6.86, 7.21, 9.42], [1.45, 1.34, 7.06], [0.47, 2.5, 5.06], [11.22, 7.83, 1.43], [1.41, 4.03, 7.11], [8.43, 3.83, 8.44], [9.38, 7.47, 8.89], [5.74, 1.79, 5.97], [1.04, 5.64, 1.54], [1.21, 4.65, 3.92], [0.34, 8.21, 9.02], [4.3, 11.29, 4.33], [3.75, 9.69, 11.39], [7.61, 8.24, 2.7], [6.99, 11.11, 0.39], [8.02, 9.53, 9.94], [9.42, 4.69, 6.13], [8.33, 1.64, 1.54], [6.46, 0.76, 2.94], [0.65, 2.59, 2.36], [8.47, 10.76, 2.61], [3.4, 9.05, 2.32], [3.07, 3.13, 9.33], [5.61, 3.71, 1.43], [11.13, 10.38, 1.63]], "Si": [[3.87, 10.3, 9.88], [2.74, 3.45, 10.8], [8.39, 9.36, 3.45], [4.02, 10.21, 5.52], [1.39, 11.19, 6.76], [1.29, 5.62, 7.6], [10.86, 6.95, 9.3], [9.24, 3.42, 7.08], [7.46, 2.94, 9.39], [6.99, 1.43, 6.86], [7.07, 9.89, 6.34], [4.83, 0.61, 3.07], [2.06, 5.42, 2.8], [2.95, 6.32, 10.27], [11.25, 9.05, 2.53], [7.98, 8.27, 8.89], [5.88, 7.23, 10.72], [0.57, 6.79, 0.49], [4.09, 3.23, 1.82], [6.68, 9.92, 10.8], [0.62, 2.69, 6.67], [1.24, 9.54, 9.29], [0.64, 11.04, 0.55], [9.41, 5.07, 4.53], [6.45, 4.41, 0.24], [0.24, 3.37, 3.74], [2.62, 8.38, 3.55], [3.4, 10.28, 1.3], [8.79, 2.75, 0.47], [7.54, 0.24, 1.79], [0.26, 2.54, 0.77]], "Sr": [[11.23, 8.18, 5.73], [8.77, 6.42, 2.01], [6.75, 3.04, 4.08], [3.88, 1.67, 7.85]]}}, "density": {"method": "The volume that VASP's r²SCAN+rVV10 gave after the learned potential's quench.", "known_error": "It was 4% from the measured density (root mean square) in 45 oxide glasses and dense films.", "g_per_cm3": 2.49}, "thermal_conductivity": {"method": "Calculated by the harmonic theory of Allen and Feldman, in r²SCAN+rVV10 without spin, by our plane-wave PAW DFT code. That relaxed the cell's atoms again at its volume, to 0.003 eV/Å, and found its force constants by perturbation theory, at 500 eV and Γ. They were interpolated to 4×4×4 wavevectors, with the long-ranged forces of the Born charges. A mode's diffusivity sums its couplings to the others by the heat flux, and we gave that sum's delta function a Gaussian's standard deviation of 1.4 meV, which is four spacings of the lower half of the modes. The modes have Bose–Einstein statistics, and the structure is frozen at every temperature. Anharmonicity, the long free paths of sound waves, any electrons' heat and a film's interfaces are left out.", "known_error": "It usually reads low, and it failed its check on films. For about 55 bulk oxide glasses at room temperature, it gave a median 0.8 of the measured value, and 0.65 to 1.1 for eight in ten. About a quarter of those were measured as diffusivities, which we multiplied by our own heat capacities. For 19 oxide and nitride films the median was 0.8 too, but that range was 0.5 to 1.6, and it predicted the changes between one laboratory's films no better than assuming none. In–Zn and In–Ga–Zn oxides read 0.45 to 0.75, and no oxide of Hf or Zr could be checked. Other temperatures are nearly unchecked, and the cold values can be much lower still, as Si₃N₄'s was at 100 K.", "at_300_k_w_per_m_k": 0.843, "along_x_y_and_z_at_300_k_w_per_m_k": [0.827, 0.86, 0.841], "by_temperature_w_per_m_k": {"100 K": 0.432, "150 K": 0.59, "200 K": 0.701, "250 K": 0.781, "300 K": 0.843, "400 K": 0.928, "500 K": 0.982, "600 K": 1.02}}, "dielectric_response": {"method": "Perturbation theory in r²SCAN+rVV10 by our DFT code, on a shifted 2×2×2 mesh, with the ions' part from the harmonic modes at Γ. One soft mode can dominate that part in a cell.", "known_error": "These weren't themselves checked against measurements. In 356 oxide cells both constants were a median 2% above those of a method in VASP, whose static constant erred by about 25% against measured oxides. That one was 1.6 to 1.8 times too high for five of nine films with much La or Zr, and only 0.4 to 0.6 of the four highest measured constants, those of Nb₂O₅, SrTa₂O₆, LaLuO₃ and a bismuth borate.", "electronic_dielectric_constant": 2.25, "static_dielectric_constant": 4.77, "mean_born_charges_e": {"O": -1.65, "Si": 3.2, "Sr": 2.38}}, "run_times": ["r²SCAN+rVV10 relaxation, perturbation theory with a field and Allen–Feldman sums in our DFT code (101 atoms): 422 s on 16 vCPUs (AMD EPYC)."]}